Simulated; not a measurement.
{"formula": "Sr2NiPt", "space_group": "R3m", "property": "relaxed structure and formation energy", "method": {"name": "r²SCAN+rVV10", "program": "our DFT code", "known_error": "On layered crystals in our tests, it missed measured formation enthalpies by 0.08 eV per atom and volumes by 1.9% on average. Its competing phases and elements may have used any of our builds. Put on one zero, their energies agreed within 0.13 meV per atom in nine of ten, but about one magnetic run in fifty ended in another state."}, "notes": ["A learned potential took the relaxation's first steps, and DFT finished it. No distortion of lower symmetry was looked for, except any that an order of spins or orbitals brings, so the crystal may be unstable against one.", "The values with spin–orbit coupling rest on a further run, with no atom moved and the spins started along c. All the others leave it out. In our tests on six compounds, our DFT code and VASP differed by 0.01 eV per atom on average in the coupling's effect on the formation energy.", "The hull is built from a list of measured and predicted phases of these elements, in the same method. Most of those were relaxed by a learned potential and then loosely by DFT, which in a few left the potential's cell as it was.", "In our tests the cohesive energies of 22 transition metals missed by 0.4 eV per atom on average, and a compound carries its elements' errors in proportion.", "The states at the Fermi level are averaged over about 0.1 eV.", "A label such as Sr1 counts that element's sites, in the structure's order.", "Our list of phases has no other structure of this formula, so none was compared."], "caution": "Some of these results are doubtful; see the notes after them.", "structure": {"cell": {"a": 4.217, "c": 23.62}, "sites": [["Sr", "3a", 0, 0, 0], ["Sr", "3a", 0, 0, 0.1687], ["Ni", "3a", 0, 0, 0.4175], ["Pt", "3a", 0, 0, 0.7511]], "relaxed_in": "r²SCAN+rVV10", "before_relaxation": {"source": "a calculated one from the Alexandria database", "space_group": "R3m", "cell": {"a": 4.274, "c": 23.681}, "sites": [["Sr", "3a", 0, 0, 0], ["Sr", "3a", 0, 0, 0.1691], ["Ni", "3a", 0, 0, 0.4179], ["Pt", "3a", 0, 0, 0.7513]]}}, "values": {"formation_energy_eV_per_atom": -0.45, "energy_above_hull_meV_per_atom": 56, "cohesive_energy_eV_per_atom": 4.18, "band_gap_eV": 0.0, "states_at_fermi_level_per_eV_per_atom": 0.37, "unenhanced_sommerfeld_coefficient_mJ_per_K2_per_mol_of_atoms": 0.86, "density_g_per_cm3": 5.87, "volume_Å3_per_atom": 30.32, "magnetic_order": "antiferromagnetic", "kind_of_order_is_decided_in_this_method": false, "net_moment_μB_per_formula_unit": 0.0, "formation_energy_with_spin_orbit_eV_per_atom": -0.435, "band_gap_with_spin_orbit_eV": 0.0, "states_at_fermi_level_with_spin_orbit_per_eV_per_atom": 0.38, "dimensions_of_bonding": 2, "is_polar": true, "nearest_neighbours_Å": {"Ni–Pt": 2.43, "Sr–Ni": 3.14, "Sr–Pt": 3.14}, "neighbours": {"Sr1": "3 Ni at 3.14 Å and 3 Pt at 3.15 Å", "Sr2": "3 Pt at 3.14 Å and 3 Ni at 3.15 Å", "Ni": "3 Pt at 2.43 Å and 6 Sr (3 at 3.14 and 3 at 3.15 Å)", "Pt": "3 Ni at 2.43 Å and 6 Sr (3 at 3.14 and 3 at 3.15 Å)"}, "shortest_distances_of_other_pairs_Å": {"Sr–Sr": 3.98}, "lowest_mixture_of_other_formulas": [{"formula": "Sr7Pt3", "space_group": "Pnma", "share_of_atoms": 0.5, "formation_energy_eV_per_atom": -0.628, "structure_is_from": "the Materials Project"}, {"formula": "Sr3Pt2", "space_group": "R-3", "share_of_atoms": 0.25, "formation_energy_eV_per_atom": -0.769, "structure_is_from": "the Materials Project"}, {"formula": "Ni", "share_of_atoms": 0.25}], "energy_above_that_mixture_meV_per_atom": 56}, "notes_on_the_results": {"notes": ["The strongest bonds, judged by their lengths, form layers, and the shortest contact between those is Sr–Sr at 4.59 Å.", "The formation energy is relative to fcc Sr (ferromagnetic in r²SCAN+rVV10, unlike the real metal; the moments lower that metal by about 8 meV per Sr atom), ferromagnetic fcc Ni and fcc Pt.", "The magnetic order is undecided, since the lowest states are too close to rank with confidence. DFT often gives a metal weak moments that the real one lacks, so this one's may not be real."]}, "run_times": {"relaxation_and_ground_state": ["The learned potential PET-OMat, first guess at the structure, which DFT may not use (4 atoms): 9 s on 4 vCPUs (Intel Xeon).", "Our DFT code, r²SCAN+rVV10 single point, 5 runs: from 9 s (4 atoms, 338 k-points, light settings) to 27 s (8 atoms, 169 k-points, spin-polarised, light settings) on 4 vCPUs (AMD EPYC), summing to 74 s.", "Our DFT code, r²SCAN+rVV10 single point, 2 runs (8 atoms, 196 k-points, spin-polarised, light settings): 19 to 23 s each on 16 vCPUs (AMD EPYC).", "Our DFT code, r²SCAN+rVV10 relaxation, 3 runs (spin-polarised): from 15 s (4 atoms, 392 k-points, 6 steps) to 52 s (8 atoms, 1,024 k-points, 4 steps) on 16 vCPUs (AMD EPYC), summing to 1.7 min.", "Our DFT code, r²SCAN+rVV10 single point with band energies (8 atoms, 1,024 k-points, bands at 111 k-points, spin-polarised): 53 s on 16 vCPUs (AMD EPYC).", "Our DFT code, r²SCAN+rVV10 single point with density of states (8 atoms, 100 k-points, 800-point k-mesh for the density of states, spin-polarised): 16 s on 16 vCPUs (AMD EPYC).", "Our DFT code, r²SCAN+rVV10+SOC single point with density of states (8 atoms, 100 k-points, 800-point k-mesh for the density of states): 37 s on 16 vCPUs (AMD EPYC).", "Together these used 72 vCPU-minutes."]}}